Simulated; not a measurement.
{"series": "Dopants on 6.25% of the C sites of 3C-SiC (3.0×10²¹ cm⁻³)", "what_changes": "the dopant", "about": "These values are gathered from the members' own records, and the series may have further members that aren't given here. A pair of members is compared in the methods that have both. The methods disagree on it if two put it in opposite orders, each by more than any stated margin, and it's otherwise too close to tell if one is within that margin. Signs are counted likewise. A percentage is null where the mean size is within the margin. Agreement between methods doesn't show that they're right.", "quantities": [{"quantity": "free electrons for each dopant, with holes negative", "methods_and_checks": ["Plane-wave PAW calculations in VASP 6.6.1 (our patched build) of ordered supercells with the undoped lattice, on r²SCAN's structures (with rVV10 in a layered host), with no spin–orbit coupling. Our own script unfolds their bands onto the host's."], "members": [{"member": "B", "note": "In HSE06, r²SCAN, TASK and LAK its effect on the Fermi level is uncertain. In HSE06, r²SCAN, TASK and LAK it mixes so much with the band that its mass is rough.", "HSE06": -1.0, "r²SCAN": -1.0, "TASK": -1.0, "LAK": -1.0}, {"member": "N", "note": "In HSE06, r²SCAN, TASK and LAK its effect on the Fermi level is uncertain.", "HSE06": 1.0, "r²SCAN": 1.0, "TASK": 1.0, "LAK": 1.0}, {"member": "Mg", "note": "It lowers its site's symmetry to the point group 3m. Another site or form lies close, and the other methods might prefer it. In HSE06, TASK and LAK a band edge isn't well defined. In r²SCAN other states lie between the host's edges, so the cell's own gap is narrower.", "HSE06": 0.0, "r²SCAN": 0.0, "TASK": 0.0, "LAK": 0.0}, {"member": "Al", "note": "In HSE06, r²SCAN, TASK and LAK it has a moment. In r²SCAN, TASK and LAK its carriers are neither clearly free nor clearly bound. In HSE06, r²SCAN, TASK and LAK a band edge isn't well defined.", "HSE06": 0.0}, {"member": "P", "note": "In HSE06, r²SCAN, TASK and LAK its effect on the Fermi level is uncertain.", "HSE06": 1.0, "r²SCAN": 1.0, "TASK": 1.0, "LAK": 1.0}, {"member": "Ti", "note": "It lowers its site's symmetry to the point group 3m. In HSE06, r²SCAN, TASK and LAK a band edge isn't well defined.", "HSE06": 0.0, "r²SCAN": 0.0, "TASK": 0.0, "LAK": 0.0}, {"member": "Zn", "note": "In HSE06, r²SCAN, TASK and LAK it has a moment. In HSE06, r²SCAN, TASK and LAK a band edge isn't well defined.", "HSE06": 0.0, "r²SCAN": 0.0, "TASK": 0.0, "LAK": 0.0}, {"member": "Ga", "note": "In HSE06, r²SCAN, TASK and LAK its carriers are neither clearly free nor clearly bound. In HSE06, r²SCAN, TASK and LAK a band edge isn't well defined."}, {"member": "Ge", "note": "In HSE06, r²SCAN, TASK and LAK a band edge isn't well defined.", "HSE06": 0.0, "r²SCAN": 0.0, "TASK": 0.0, "LAK": 0.0}, {"member": "As", "note": "In HSE06, r²SCAN, TASK and LAK its effect on the Fermi level is uncertain.", "HSE06": 1.0, "r²SCAN": 1.0, "TASK": 1.0, "LAK": 1.0}, {"member": "Se", "note": "In HSE06, r²SCAN, TASK and LAK its effect on the Fermi level is uncertain.", "HSE06": 2.0, "r²SCAN": 2.0, "TASK": 2.0, "LAK": 2.0}, {"member": "In", "note": "In LAK it has a moment. In HSE06, r²SCAN, TASK and LAK a band edge isn't well defined.", "HSE06": 0.0, "r²SCAN": 0.0, "TASK": 0.0, "LAK": 0.0}, {"member": "Sn", "note": "In HSE06, r²SCAN, TASK and LAK a band edge isn't well defined.", "HSE06": 0.0, "r²SCAN": 0.0, "TASK": 0.0, "LAK": 0.0}, {"member": "Sb", "note": "In r²SCAN its effect on the Fermi level is uncertain. In TASK and LAK it mixes so much with the band that its mass is rough.", "HSE06": 1.0, "r²SCAN": 1.0, "TASK": 1.0, "LAK": 1.0}, {"member": "Te", "note": "In r²SCAN its effect on the Fermi level is uncertain. In HSE06, r²SCAN, TASK and LAK it mixes so much with the band that its mass is rough.", "HSE06": 2.0, "r²SCAN": 2.0, "TASK": 2.0, "LAK": 2.0}, {"member": "Tl", "note": "In LAK it has a moment. In LAK its carriers are neither clearly free nor clearly bound. In HSE06, r²SCAN, TASK and LAK a band edge isn't well defined.", "HSE06": 0.0, "r²SCAN": 0.0, "TASK": 0.0}, {"member": "Pb", "note": "In HSE06, r²SCAN, TASK and LAK a band edge isn't well defined.", "HSE06": 0.0, "r²SCAN": 0.0, "TASK": 0.0, "LAK": 0.0}, {"member": "Bi", "note": "In HSE06 its carriers are neither clearly free nor clearly bound. In HSE06, r²SCAN, TASK and LAK a band edge isn't well defined. In r²SCAN, TASK and LAK it mixes so much with the band that its mass is rough.", "r²SCAN": 1.0, "TASK": 1.0, "LAK": 1.0}], "agreement": {"margin": 0.15, "all methods": {"on_each_member's_sign": {"agree": 8, "disagree": 0, "too_close_to_tell": 8}, "on_each_pair's_order": {"agree": 81, "disagree": 0, "too_close_to_tell": 39}}, "r²SCAN against HSE06": {"on_each_member's_sign": {"agree": 7, "disagree": 0, "too_close_to_tell": 8}, "on_each_pair's_order": {"agree": 70, "disagree": 0, "too_close_to_tell": 35}, "mean_difference": 0.0, "mean_absolute_difference_as_percent_of_the_mean_size": 0.0, "mean_absolute_difference_in_changes_between_members_as_percent_of_their_mean_size": 0.0}, "TASK against HSE06": {"on_each_member's_sign": {"agree": 7, "disagree": 0, "too_close_to_tell": 8}, "on_each_pair's_order": {"agree": 70, "disagree": 0, "too_close_to_tell": 35}, "mean_difference": 0.0, "mean_absolute_difference_as_percent_of_the_mean_size": 0.0, "mean_absolute_difference_in_changes_between_members_as_percent_of_their_mean_size": 0.0}, "LAK against HSE06": {"on_each_member's_sign": {"agree": 7, "disagree": 0, "too_close_to_tell": 7}, "on_each_pair's_order": {"agree": 63, "disagree": 0, "too_close_to_tell": 28}, "mean_difference": 0.0, "mean_absolute_difference_as_percent_of_the_mean_size": 0.0, "mean_absolute_difference_in_changes_between_members_as_percent_of_their_mean_size": 0.0}}}, {"quantity": "the gap between the cell's own filled and empty bands, at the undoped lattice, in eV", "methods_and_checks": ["Plane-wave PAW calculations in VASP 6.6.1 (our patched build) of ordered supercells with the undoped lattice, on r²SCAN's structures (with rVV10 in a layered host), with no spin–orbit coupling. Our own script unfolds their bands onto the host's. It's over the k-points that were run, and counts the dopant's own bands. It's negative where they overlap, and isn't given where the carriers are clearly free or a band is partly filled."], "members": [{"member": "B", "note": "In HSE06, r²SCAN, TASK and LAK its effect on the Fermi level is uncertain. In HSE06, r²SCAN, TASK and LAK it mixes so much with the band that its mass is rough."}, {"member": "N", "note": "In HSE06, r²SCAN, TASK and LAK its effect on the Fermi level is uncertain."}, {"member": "Mg", "note": "It lowers its site's symmetry to the point group 3m. Another site or form lies close, and the other methods might prefer it. In HSE06, TASK and LAK a band edge isn't well defined. In r²SCAN other states lie between the host's edges, so the cell's own gap is narrower.", "HSE06": 0.541, "r²SCAN": 0.269, "TASK": 0.378, "LAK": 0.433}, {"member": "Al", "note": "In HSE06, r²SCAN, TASK and LAK it has a moment. In r²SCAN, TASK and LAK its carriers are neither clearly free nor clearly bound. In HSE06, r²SCAN, TASK and LAK a band edge isn't well defined."}, {"member": "P", "note": "In HSE06, r²SCAN, TASK and LAK its effect on the Fermi level is uncertain."}, {"member": "Ti", "note": "It lowers its site's symmetry to the point group 3m. In HSE06, r²SCAN, TASK and LAK a band edge isn't well defined.", "HSE06": 0.55, "r²SCAN": 0.208, "TASK": 0.274, "LAK": 0.358}, {"member": "Zn", "note": "In HSE06, r²SCAN, TASK and LAK it has a moment. In HSE06, r²SCAN, TASK and LAK a band edge isn't well defined."}, {"member": "Ga", "note": "In HSE06, r²SCAN, TASK and LAK its carriers are neither clearly free nor clearly bound. In HSE06, r²SCAN, TASK and LAK a band edge isn't well defined."}, {"member": "Ge", "note": "In HSE06, r²SCAN, TASK and LAK a band edge isn't well defined.", "HSE06": 1.08, "r²SCAN": 0.618, "TASK": 0.771, "LAK": 0.902}, {"member": "As", "note": "In HSE06, r²SCAN, TASK and LAK its effect on the Fermi level is uncertain."}, {"member": "Se", "note": "In HSE06, r²SCAN, TASK and LAK its effect on the Fermi level is uncertain."}, {"member": "In", "note": "In LAK it has a moment. In HSE06, r²SCAN, TASK and LAK a band edge isn't well defined."}, {"member": "Sn", "note": "In HSE06, r²SCAN, TASK and LAK a band edge isn't well defined.", "HSE06": 0.283, "r²SCAN": 0.0, "TASK": 0.001, "LAK": 0.008}, {"member": "Sb", "note": "In r²SCAN its effect on the Fermi level is uncertain. In TASK and LAK it mixes so much with the band that its mass is rough."}, {"member": "Te", "note": "In r²SCAN its effect on the Fermi level is uncertain. In HSE06, r²SCAN, TASK and LAK it mixes so much with the band that its mass is rough."}, {"member": "Tl", "note": "In LAK it has a moment. In LAK its carriers are neither clearly free nor clearly bound. In HSE06, r²SCAN, TASK and LAK a band edge isn't well defined."}, {"member": "Pb", "note": "In HSE06, r²SCAN, TASK and LAK a band edge isn't well defined.", "HSE06": 0.0, "r²SCAN": -0.043, "TASK": -0.026, "LAK": 0.0}, {"member": "Bi", "note": "In HSE06 its carriers are neither clearly free nor clearly bound. In HSE06, r²SCAN, TASK and LAK a band edge isn't well defined. In r²SCAN, TASK and LAK it mixes so much with the band that its mass is rough."}], "agreement": {"margin": 0.01, "all methods": {"on_each_member's_sign": {"agree": 3, "disagree": 0, "too_close_to_tell": 2}, "on_each_pair's_order": {"agree": 8, "disagree": 0, "too_close_to_tell": 2}}, "r²SCAN against HSE06": {"on_each_member's_sign": {"agree": 3, "disagree": 0, "too_close_to_tell": 2}, "on_each_pair's_order": {"agree": 9, "disagree": 0, "too_close_to_tell": 1}, "mean_difference": -0.28, "mean_absolute_difference_as_percent_of_the_mean_size": 57.1, "mean_absolute_difference_in_changes_between_members_as_percent_of_their_mean_size": 37.4}, "TASK against HSE06": {"on_each_member's_sign": {"agree": 3, "disagree": 0, "too_close_to_tell": 2}, "on_each_pair's_order": {"agree": 9, "disagree": 0, "too_close_to_tell": 1}, "mean_difference": -0.211, "mean_absolute_difference_as_percent_of_the_mean_size": 43.0, "mean_absolute_difference_in_changes_between_members_as_percent_of_their_mean_size": 28.2}, "LAK against HSE06": {"on_each_member's_sign": {"agree": 3, "disagree": 0, "too_close_to_tell": 2}, "on_each_pair's_order": {"agree": 8, "disagree": 0, "too_close_to_tell": 2}, "mean_difference": -0.151, "mean_absolute_difference_as_percent_of_the_mean_size": 30.7, "mean_absolute_difference_in_changes_between_members_as_percent_of_their_mean_size": 26.1}}}, {"quantity": "the change in the gap between the host's band edges, at the undoped lattice, in eV", "methods_and_checks": ["Plane-wave PAW calculations in VASP 6.6.1 (our patched build) of ordered supercells with the undoped lattice, on r²SCAN's structures (with rVV10 in a layered host), with no spin–orbit coupling. Our own script unfolds their bands onto the host's. None of these functionals has the carriers' dynamical screening, which narrows a real doped crystal's gap, and only the hybrid has part of their exchange. The gap's narrowing by carriers missed our check: for Si in β-Ga₂O₃ and Zn in GaAs, HSE06 gave only about 12% of that inferred from measurements, and the meta-GGAs about 5%. For 11 isovalent dopants in tetrahedral hosts and In₂O₃, HSE06's change of gap, with the lattice free, always had the measured sign, and a median error of 0.02 eV, or 18% (15 to 34% in the meta-GGAs). It missed our check on the differences between one host's dopants. The array's shape matters. For 147 dopants in two shapes of cell, scaled to one concentration, r²SCAN's change of gap differed by a median of 0.012 eV (28% of it), and for one in ten by over 0.04 eV, or more than its own size. The edges are the host's own, at Γ and at X, and each is the mean of any states that the dopant splits, at one k-point of the cell. Its own states, a split-off one or another valley may lie further into the gap."], "members": [{"member": "B", "note": "In HSE06, r²SCAN, TASK and LAK its effect on the Fermi level is uncertain. In HSE06, r²SCAN, TASK and LAK it mixes so much with the band that its mass is rough.", "HSE06": -0.437, "r²SCAN": -0.314, "TASK": -0.357, "LAK": -0.346}, {"member": "N", "note": "In HSE06, r²SCAN, TASK and LAK its effect on the Fermi level is uncertain.", "HSE06": -0.039, "r²SCAN": 0.034, "TASK": -0.009, "LAK": -0.03}, {"member": "Mg", "note": "It lowers its site's symmetry to the point group 3m. Another site or form lies close, and the other methods might prefer it. In HSE06, TASK and LAK a band edge isn't well defined. In r²SCAN other states lie between the host's edges, so the cell's own gap is narrower.", "r²SCAN": 0.199}, {"member": "Al", "note": "In HSE06, r²SCAN, TASK and LAK it has a moment. In r²SCAN, TASK and LAK its carriers are neither clearly free nor clearly bound. In HSE06, r²SCAN, TASK and LAK a band edge isn't well defined."}, {"member": "P", "note": "In HSE06, r²SCAN, TASK and LAK its effect on the Fermi level is uncertain.", "HSE06": -0.294, "r²SCAN": -0.211, "TASK": -0.285, "LAK": -0.299}, {"member": "Ti", "note": "It lowers its site's symmetry to the point group 3m. In HSE06, r²SCAN, TASK and LAK a band edge isn't well defined."}, {"member": "Zn", "note": "In HSE06, r²SCAN, TASK and LAK it has a moment. In HSE06, r²SCAN, TASK and LAK a band edge isn't well defined."}, {"member": "Ga", "note": "In HSE06, r²SCAN, TASK and LAK its carriers are neither clearly free nor clearly bound. In HSE06, r²SCAN, TASK and LAK a band edge isn't well defined."}, {"member": "Ge", "note": "In HSE06, r²SCAN, TASK and LAK a band edge isn't well defined."}, {"member": "As", "note": "In HSE06, r²SCAN, TASK and LAK its effect on the Fermi level is uncertain.", "HSE06": -0.433, "r²SCAN": -0.335, "TASK": -0.408, "LAK": -0.439}, {"member": "Se", "note": "In HSE06, r²SCAN, TASK and LAK its effect on the Fermi level is uncertain.", "HSE06": -0.313, "r²SCAN": -0.183, "TASK": -0.268, "LAK": -0.314}, {"member": "In", "note": "In LAK it has a moment. In HSE06, r²SCAN, TASK and LAK a band edge isn't well defined."}, {"member": "Sn", "note": "In HSE06, r²SCAN, TASK and LAK a band edge isn't well defined."}, {"member": "Sb", "note": "In r²SCAN its effect on the Fermi level is uncertain. In TASK and LAK it mixes so much with the band that its mass is rough.", "HSE06": -0.974, "r²SCAN": -0.858, "TASK": -0.982, "LAK": -1.008}, {"member": "Te", "note": "In r²SCAN its effect on the Fermi level is uncertain. In HSE06, r²SCAN, TASK and LAK it mixes so much with the band that its mass is rough.", "HSE06": -0.696, "r²SCAN": -0.567, "TASK": -0.675, "LAK": -0.724}, {"member": "Tl", "note": "In LAK it has a moment. In LAK its carriers are neither clearly free nor clearly bound. In HSE06, r²SCAN, TASK and LAK a band edge isn't well defined."}, {"member": "Pb", "note": "In HSE06, r²SCAN, TASK and LAK a band edge isn't well defined."}, {"member": "Bi", "note": "In HSE06 its carriers are neither clearly free nor clearly bound. In HSE06, r²SCAN, TASK and LAK a band edge isn't well defined. In r²SCAN, TASK and LAK it mixes so much with the band that its mass is rough."}], "agreement": {"margin": 0.01, "all methods": {"on_each_member's_sign": {"agree": 6, "disagree": 1}, "on_each_pair's_order": {"agree": 19, "disagree": 1, "too_close_to_tell": 1}}, "HSE06 against r²SCAN": {"on_each_member's_sign": {"agree": 6, "disagree": 1}, "on_each_pair's_order": {"agree": 19, "disagree": 1, "too_close_to_tell": 1}, "mean_difference": -0.107, "mean_absolute_difference_as_percent_of_the_mean_size": 30.1, "mean_absolute_difference_in_changes_between_members_as_percent_of_their_mean_size": 8.1}, "TASK against r²SCAN": {"on_each_member's_sign": {"agree": 6, "disagree": 0, "too_close_to_tell": 1}, "on_each_pair's_order": {"agree": 21, "disagree": 0}, "mean_difference": -0.0786, "mean_absolute_difference_as_percent_of_the_mean_size": 22.0, "mean_absolute_difference_in_changes_between_members_as_percent_of_their_mean_size": 10.8}, "LAK against r²SCAN": {"on_each_member's_sign": {"agree": 6, "disagree": 1}, "on_each_pair's_order": {"agree": 20, "disagree": 1}, "mean_difference": -0.104, "mean_absolute_difference_as_percent_of_the_mean_size": 29.0, "mean_absolute_difference_in_changes_between_members_as_percent_of_their_mean_size": 16.5}}}, {"quantity": "the change in the gap once the lattice is free, in eV", "methods_and_checks": ["Plane-wave PAW calculations in VASP 6.6.1 (our patched build) of ordered supercells with the undoped lattice, on r²SCAN's structures (with rVV10 in a layered host), with no spin–orbit coupling. Our own script unfolds their bands onto the host's. None of these functionals has the carriers' dynamical screening, which narrows a real doped crystal's gap, and only the hybrid has part of their exchange. The gap's narrowing by carriers missed our check: for Si in β-Ga₂O₃ and Zn in GaAs, HSE06 gave only about 12% of that inferred from measurements, and the meta-GGAs about 5%. For 11 isovalent dopants in tetrahedral hosts and In₂O₃, HSE06's change of gap, with the lattice free, always had the measured sign, and a median error of 0.02 eV, or 18% (15 to 34% in the meta-GGAs). It missed our check on the differences between one host's dopants. The array's shape matters. For 147 dopants in two shapes of cell, scaled to one concentration, r²SCAN's change of gap differed by a median of 0.012 eV (28% of it), and for one in ten by over 0.04 eV, or more than its own size. The edges are the host's own, at Γ and at X, and each is the mean of any states that the dopant splits, at one k-point of the cell. Its own states, a split-off one or another valley may lie further into the gap. To that is added the undoped host's change of gap, in r²SCAN, under the strain that would free the doped cell."], "members": [{"member": "B", "note": "In HSE06, r²SCAN, TASK and LAK its effect on the Fermi level is uncertain. In HSE06, r²SCAN, TASK and LAK it mixes so much with the band that its mass is rough.", "HSE06": -0.427, "r²SCAN": -0.305, "TASK": -0.347, "LAK": -0.337}, {"member": "N", "note": "In HSE06, r²SCAN, TASK and LAK its effect on the Fermi level is uncertain.", "HSE06": -0.045, "r²SCAN": 0.029, "TASK": -0.015, "LAK": -0.036}, {"member": "Mg", "note": "It lowers its site's symmetry to the point group 3m. Another site or form lies close, and the other methods might prefer it. In HSE06, TASK and LAK a band edge isn't well defined. In r²SCAN other states lie between the host's edges, so the cell's own gap is narrower.", "r²SCAN": 0.222}, {"member": "Al", "note": "In HSE06, r²SCAN, TASK and LAK it has a moment. In r²SCAN, TASK and LAK its carriers are neither clearly free nor clearly bound. In HSE06, r²SCAN, TASK and LAK a band edge isn't well defined."}, {"member": "P", "note": "In HSE06, r²SCAN, TASK and LAK its effect on the Fermi level is uncertain.", "HSE06": -0.271, "r²SCAN": -0.188, "TASK": -0.261, "LAK": -0.275}, {"member": "Ti", "note": "It lowers its site's symmetry to the point group 3m. In HSE06, r²SCAN, TASK and LAK a band edge isn't well defined."}, {"member": "Zn", "note": "In HSE06, r²SCAN, TASK and LAK it has a moment. In HSE06, r²SCAN, TASK and LAK a band edge isn't well defined."}, {"member": "Ga", "note": "In HSE06, r²SCAN, TASK and LAK its carriers are neither clearly free nor clearly bound. In HSE06, r²SCAN, TASK and LAK a band edge isn't well defined."}, {"member": "Ge", "note": "In HSE06, r²SCAN, TASK and LAK a band edge isn't well defined."}, {"member": "As", "note": "In HSE06, r²SCAN, TASK and LAK its effect on the Fermi level is uncertain.", "HSE06": -0.403, "r²SCAN": -0.306, "TASK": -0.378, "LAK": -0.409}, {"member": "Se", "note": "In HSE06, r²SCAN, TASK and LAK its effect on the Fermi level is uncertain.", "HSE06": -0.286, "r²SCAN": -0.156, "TASK": -0.241, "LAK": -0.287}, {"member": "In", "note": "In LAK it has a moment. In HSE06, r²SCAN, TASK and LAK a band edge isn't well defined."}, {"member": "Sn", "note": "In HSE06, r²SCAN, TASK and LAK a band edge isn't well defined."}, {"member": "Sb", "note": "In r²SCAN its effect on the Fermi level is uncertain. In TASK and LAK it mixes so much with the band that its mass is rough.", "HSE06": -0.929, "r²SCAN": -0.814, "TASK": -0.937, "LAK": -0.963}, {"member": "Te", "note": "In r²SCAN its effect on the Fermi level is uncertain. In HSE06, r²SCAN, TASK and LAK it mixes so much with the band that its mass is rough.", "HSE06": -0.655, "r²SCAN": -0.526, "TASK": -0.633, "LAK": -0.683}, {"member": "Tl", "note": "In LAK it has a moment. In LAK its carriers are neither clearly free nor clearly bound. In HSE06, r²SCAN, TASK and LAK a band edge isn't well defined."}, {"member": "Pb", "note": "In HSE06, r²SCAN, TASK and LAK a band edge isn't well defined."}, {"member": "Bi", "note": "In HSE06 its carriers are neither clearly free nor clearly bound. In HSE06, r²SCAN, TASK and LAK a band edge isn't well defined. In r²SCAN, TASK and LAK it mixes so much with the band that its mass is rough."}], "agreement": {"margin": 0.01, "all methods": {"on_each_member's_sign": {"agree": 6, "disagree": 1}, "on_each_pair's_order": {"agree": 19, "disagree": 2}}, "HSE06 against r²SCAN": {"on_each_member's_sign": {"agree": 6, "disagree": 1}, "on_each_pair's_order": {"agree": 19, "disagree": 1, "too_close_to_tell": 1}, "mean_difference": -0.107, "mean_absolute_difference_as_percent_of_the_mean_size": 32.3, "mean_absolute_difference_in_changes_between_members_as_percent_of_their_mean_size": 8.4}, "TASK against r²SCAN": {"on_each_member's_sign": {"agree": 6, "disagree": 1}, "on_each_pair's_order": {"agree": 20, "disagree": 0, "too_close_to_tell": 1}, "mean_difference": -0.078, "mean_absolute_difference_as_percent_of_the_mean_size": 23.5, "mean_absolute_difference_in_changes_between_members_as_percent_of_their_mean_size": 11.3}, "LAK against r²SCAN": {"on_each_member's_sign": {"agree": 6, "disagree": 1}, "on_each_pair's_order": {"agree": 19, "disagree": 1, "too_close_to_tell": 1}, "mean_difference": -0.103, "mean_absolute_difference_as_percent_of_the_mean_size": 31.2, "mean_absolute_difference_in_changes_between_members_as_percent_of_their_mean_size": 17.3}}}, {"quantity": "the lattice's mean linear strain over the dopants' density, in Å³", "methods_and_checks": ["r²SCAN in VASP 6.6.1 (our patched build): the stress of an ordered supercell, relaxed at the undoped lattice, over the host's stiffness. Against measured lattices, for 17 dopants in Si, Ge, diamond, GaAs, GaSb and two oxides, the median error in the strain over the dopants' density was 0.25 Å³, or 9%, with every sign right, which passed our check. In those oxides, Nb's in SrTiO₃ was 1% too large, and Sn's in In₂O₃ 37% too small. It has no layered host."], "members": [{"member": "B", "note": "In HSE06, r²SCAN, TASK and LAK its effect on the Fermi level is uncertain. In HSE06, r²SCAN, TASK and LAK it mixes so much with the band that its mass is rough.", "r²SCAN": 1.59}, {"member": "N", "note": "In HSE06, r²SCAN, TASK and LAK its effect on the Fermi level is uncertain.", "r²SCAN": -0.95}, {"member": "Mg", "note": "It lowers its site's symmetry to the point group 3m. Another site or form lies close, and the other methods might prefer it. In HSE06, TASK and LAK a band edge isn't well defined. In r²SCAN other states lie between the host's edges, so the cell's own gap is narrower.", "r²SCAN": 3.84}, {"member": "Al", "note": "In HSE06, r²SCAN, TASK and LAK it has a moment. In r²SCAN, TASK and LAK its carriers are neither clearly free nor clearly bound. In HSE06, r²SCAN, TASK and LAK a band edge isn't well defined.", "r²SCAN": 6.21}, {"member": "P", "note": "In HSE06, r²SCAN, TASK and LAK its effect on the Fermi level is uncertain.", "r²SCAN": 3.94}, {"member": "Ti", "note": "It lowers its site's symmetry to the point group 3m. In HSE06, r²SCAN, TASK and LAK a band edge isn't well defined.", "r²SCAN": 4.48}, {"member": "Zn", "note": "In HSE06, r²SCAN, TASK and LAK it has a moment. In HSE06, r²SCAN, TASK and LAK a band edge isn't well defined.", "r²SCAN": 5.03}, {"member": "Ga", "note": "In HSE06, r²SCAN, TASK and LAK its carriers are neither clearly free nor clearly bound. In HSE06, r²SCAN, TASK and LAK a band edge isn't well defined.", "r²SCAN": 5.6}, {"member": "Ge", "note": "In HSE06, r²SCAN, TASK and LAK a band edge isn't well defined.", "r²SCAN": 5.69}, {"member": "As", "note": "In HSE06, r²SCAN, TASK and LAK its effect on the Fermi level is uncertain.", "r²SCAN": 5.01}, {"member": "Se", "note": "In HSE06, r²SCAN, TASK and LAK its effect on the Fermi level is uncertain.", "r²SCAN": 4.59}, {"member": "In", "note": "In LAK it has a moment. In HSE06, r²SCAN, TASK and LAK a band edge isn't well defined.", "r²SCAN": 7.46}, {"member": "Sn", "note": "In HSE06, r²SCAN, TASK and LAK a band edge isn't well defined.", "r²SCAN": 8.06}, {"member": "Sb", "note": "In r²SCAN its effect on the Fermi level is uncertain. In TASK and LAK it mixes so much with the band that its mass is rough.", "r²SCAN": 7.6}, {"member": "Te", "note": "In r²SCAN its effect on the Fermi level is uncertain. In HSE06, r²SCAN, TASK and LAK it mixes so much with the band that its mass is rough.", "r²SCAN": 7.0}, {"member": "Tl", "note": "In LAK it has a moment. In LAK its carriers are neither clearly free nor clearly bound. In HSE06, r²SCAN, TASK and LAK a band edge isn't well defined.", "r²SCAN": 7.62}, {"member": "Pb", "note": "In HSE06, r²SCAN, TASK and LAK a band edge isn't well defined.", "r²SCAN": 8.5}, {"member": "Bi", "note": "In HSE06 its carriers are neither clearly free nor clearly bound. In HSE06, r²SCAN, TASK and LAK a band edge isn't well defined. In r²SCAN, TASK and LAK it mixes so much with the band that its mass is rough.", "r²SCAN": 8.31}]}, {"quantity": "the Fermi level's depth into the conduction band, in eV", "methods_and_checks": ["Plane-wave PAW calculations in VASP 6.6.1 (our patched build) of ordered supercells with the undoped lattice, on r²SCAN's structures (with rVV10 in a layered host), with no spin–orbit coupling. Our own script unfolds their bands onto the host's. The rise of the absorption edge, or of the Fermi level over the valence edge, missed our check: for 10 donors in oxides and GaN, HSE06's was always above the measured one, by a median of 0.24 eV, or 82%, and the meta-GGAs' by 0.23 to 0.29 eV. It had the right order in 39 of the 41 pairs of one lab's samples that differ by over 0.05 eV. Between two shapes of cell, for 120 donors and acceptors in r²SCAN, the dopant's effect on the Fermi level differed by a median of 0.006 eV (2% of its depth), and for one in ten by over 0.04 eV (9%). Its effect on the mass differed by under 4% of the mass for nine in ten."], "members": [{"member": "N", "note": "In HSE06, r²SCAN, TASK and LAK its effect on the Fermi level is uncertain.", "HSE06": 0.992, "TASK": 1.021, "LAK": 0.928}, {"member": "P", "note": "In HSE06, r²SCAN, TASK and LAK its effect on the Fermi level is uncertain.", "HSE06": 0.926, "TASK": 0.94, "LAK": 0.836}, {"member": "As", "note": "In HSE06, r²SCAN, TASK and LAK its effect on the Fermi level is uncertain.", "HSE06": 0.85, "TASK": 0.846, "LAK": 0.741}, {"member": "Se", "note": "In HSE06, r²SCAN, TASK and LAK its effect on the Fermi level is uncertain.", "HSE06": 1.209, "TASK": 1.196, "LAK": 1.047}, {"member": "Sb", "note": "In r²SCAN its effect on the Fermi level is uncertain. In TASK and LAK it mixes so much with the band that its mass is rough."}, {"member": "Te", "note": "In r²SCAN its effect on the Fermi level is uncertain. In HSE06, r²SCAN, TASK and LAK it mixes so much with the band that its mass is rough."}, {"member": "Bi", "note": "In HSE06 its carriers are neither clearly free nor clearly bound. In HSE06, r²SCAN, TASK and LAK a band edge isn't well defined. In r²SCAN, TASK and LAK it mixes so much with the band that its mass is rough."}]}, {"quantity": "the electrons' optical mass, in free electron masses", "methods_and_checks": ["Plane-wave PAW calculations in VASP 6.6.1 (our patched build) of ordered supercells with the undoped lattice, on r²SCAN's structures (with rVV10 in a layered host), with no spin–orbit coupling. Our own script unfolds their bands onto the host's. The masses missed our check against measured plasma energies: for 10 pairs of host and dopant, HSE06's median error was 32%, and the meta-GGAs' 19 to 34%. In HSE06, Mo in In₂O₃ got no mass, and counts as a miss. P in Ge was within 1%, Sn in In₂O₃ about 10% too light, C in GaAs 45% too heavy, and Nb in SrTiO₃ 65% too light. Two labs' masses for Al in ZnO themselves differ by a factor of 1.8. Between two shapes of cell, for 120 donors and acceptors in r²SCAN, the dopant's effect on the Fermi level differed by a median of 0.006 eV (2% of its depth), and for one in ten by over 0.04 eV (9%). Its effect on the mass differed by under 4% of the mass for nine in ten."], "members": [{"member": "N", "note": "In HSE06, r²SCAN, TASK and LAK its effect on the Fermi level is uncertain.", "HSE06": 0.388, "r²SCAN": 0.411, "TASK": 0.38, "LAK": 0.412}, {"member": "P", "note": "In HSE06, r²SCAN, TASK and LAK its effect on the Fermi level is uncertain.", "HSE06": 0.387, "r²SCAN": 0.411, "TASK": 0.383, "LAK": 0.41}, {"member": "As", "note": "In HSE06, r²SCAN, TASK and LAK its effect on the Fermi level is uncertain.", "HSE06": 0.379, "r²SCAN": 0.403, "TASK": 0.375, "LAK": 0.4}, {"member": "Se", "note": "In HSE06, r²SCAN, TASK and LAK its effect on the Fermi level is uncertain.", "HSE06": 0.424, "r²SCAN": 0.456, "TASK": 0.424, "LAK": 0.45}, {"member": "Sb", "note": "In r²SCAN its effect on the Fermi level is uncertain. In TASK and LAK it mixes so much with the band that its mass is rough.", "HSE06": 0.377, "r²SCAN": 0.402, "TASK": 0.374, "LAK": 0.397}, {"member": "Te", "note": "In r²SCAN its effect on the Fermi level is uncertain. In HSE06, r²SCAN, TASK and LAK it mixes so much with the band that its mass is rough.", "HSE06": 0.428, "r²SCAN": 0.459, "TASK": 0.429, "LAK": 0.453}, {"member": "Bi", "note": "In HSE06 its carriers are neither clearly free nor clearly bound. In HSE06, r²SCAN, TASK and LAK a band edge isn't well defined. In r²SCAN, TASK and LAK it mixes so much with the band that its mass is rough.", "r²SCAN": 0.392, "TASK": 0.366, "LAK": 0.386}], "agreement": {"margin": 0.03, "all methods": {"on_each_member's_sign": {"agree": 7, "disagree": 0}, "on_each_pair's_order": {"agree": 10, "disagree": 0, "too_close_to_tell": 11}}, "TASK against r²SCAN": {"on_each_member's_sign": {"agree": 7, "disagree": 0}, "on_each_pair's_order": {"agree": 10, "disagree": 0, "too_close_to_tell": 11}, "mean_difference": -0.029, "mean_absolute_difference_as_percent_of_the_mean_size": 6.9, "mean_absolute_difference_in_changes_between_members_as_percent_of_their_mean_size": 8.2}, "LAK against r²SCAN": {"on_each_member's_sign": {"agree": 7, "disagree": 0}, "on_each_pair's_order": {"agree": 10, "disagree": 0, "too_close_to_tell": 11}, "mean_difference": -0.00371, "mean_absolute_difference_as_percent_of_the_mean_size": 1.0, "mean_absolute_difference_in_changes_between_members_as_percent_of_their_mean_size": 10.7}, "HSE06 against r²SCAN": {"on_each_member's_sign": {"agree": 6, "disagree": 0}, "on_each_pair's_order": {"agree": 8, "disagree": 0, "too_close_to_tell": 7}, "mean_difference": -0.0265, "mean_absolute_difference_as_percent_of_the_mean_size": 6.3, "mean_absolute_difference_in_changes_between_members_as_percent_of_their_mean_size": null}}}, {"quantity": "the electrons' optical mass over that of the undoped host's rigid bands with as many, less one, in %", "methods_and_checks": ["Plane-wave PAW calculations in VASP 6.6.1 (our patched build) of ordered supercells with the undoped lattice, on r²SCAN's structures (with rVV10 in a layered host), with no spin–orbit coupling. Our own script unfolds their bands onto the host's. Between two shapes of cell, for 120 donors and acceptors in r²SCAN, the dopant's effect on the Fermi level differed by a median of 0.006 eV (2% of its depth), and for one in ten by over 0.04 eV (9%). Its effect on the mass differed by under 4% of the mass for nine in ten."], "members": [{"member": "N", "note": "In HSE06, r²SCAN, TASK and LAK its effect on the Fermi level is uncertain.", "HSE06": -3.0, "r²SCAN": 0.0, "TASK": -1.0, "LAK": -1.0}, {"member": "P", "note": "In HSE06, r²SCAN, TASK and LAK its effect on the Fermi level is uncertain.", "HSE06": -4.0, "r²SCAN": 0.0, "TASK": -1.0, "LAK": -2.0}, {"member": "As", "note": "In HSE06, r²SCAN, TASK and LAK its effect on the Fermi level is uncertain.", "HSE06": -6.0, "r²SCAN": -2.0, "TASK": -3.0, "LAK": -4.0}, {"member": "Se", "note": "In HSE06, r²SCAN, TASK and LAK its effect on the Fermi level is uncertain.", "HSE06": -6.0, "r²SCAN": -2.0, "TASK": -2.0, "LAK": -4.0}, {"member": "Sb", "note": "In r²SCAN its effect on the Fermi level is uncertain. In TASK and LAK it mixes so much with the band that its mass is rough.", "HSE06": -6.0, "r²SCAN": -2.0, "TASK": -3.0, "LAK": -5.0}, {"member": "Te", "note": "In r²SCAN its effect on the Fermi level is uncertain. In HSE06, r²SCAN, TASK and LAK it mixes so much with the band that its mass is rough.", "HSE06": -5.0, "r²SCAN": -1.0, "TASK": -1.0, "LAK": -4.0}, {"member": "Bi", "note": "In HSE06 its carriers are neither clearly free nor clearly bound. In HSE06, r²SCAN, TASK and LAK a band edge isn't well defined. In r²SCAN, TASK and LAK it mixes so much with the band that its mass is rough.", "r²SCAN": -5.0, "TASK": -5.0, "LAK": -8.0}], "agreement": {"margin": 8.0, "all methods": {"on_each_member's_sign": {"agree": 0, "disagree": 0, "too_close_to_tell": 7}, "on_each_pair's_order": {"agree": 0, "disagree": 0, "too_close_to_tell": 21}}, "TASK against r²SCAN": {"on_each_member's_sign": {"agree": 0, "disagree": 0, "too_close_to_tell": 7}, "on_each_pair's_order": {"agree": 0, "disagree": 0, "too_close_to_tell": 21}, "mean_difference": -0.571, "mean_absolute_difference_as_percent_of_the_mean_size": null, "mean_absolute_difference_in_changes_between_members_as_percent_of_their_mean_size": null}, "LAK against r²SCAN": {"on_each_member's_sign": {"agree": 0, "disagree": 0, "too_close_to_tell": 7}, "on_each_pair's_order": {"agree": 0, "disagree": 0, "too_close_to_tell": 21}, "mean_difference": -2.29, "mean_absolute_difference_as_percent_of_the_mean_size": null, "mean_absolute_difference_in_changes_between_members_as_percent_of_their_mean_size": null}, "HSE06 against r²SCAN": {"on_each_member's_sign": {"agree": 0, "disagree": 0, "too_close_to_tell": 6}, "on_each_pair's_order": {"agree": 0, "disagree": 0, "too_close_to_tell": 15}, "mean_difference": -3.83, "mean_absolute_difference_as_percent_of_the_mean_size": null, "mean_absolute_difference_in_changes_between_members_as_percent_of_their_mean_size": null}}}, {"quantity": "the scattering potential for electrons, in eV Å³", "methods_and_checks": ["Plane-wave PAW calculations in VASP 6.6.1 (our patched build) of ordered supercells with the undoped lattice, on r²SCAN's structures (with rVV10 in a layered host), with no spin–orbit coupling. Our own script unfolds their bands onto the host's. The array folds host states near the conduction edge onto each other, and the dopant's self-consistent potential mixes them. The scattering potential is the root-mean-square matrix element between those that first become nearly level, about 0.00 eV from the edge and 1.44 Å⁻¹ apart, times the cell's volume. Where a second band is nearly level at the same wavevector, the mean includes the element with it too, which may be zero by symmetry. In the Born approximation the rate of scattering between them goes as its square. It isn't a mobility, and says nothing of scattering between other states. It's left out where the dopant mixes them strongly with further levels. It hasn't been checked against measurements."], "members": [{"member": "N", "note": "In HSE06, r²SCAN, TASK and LAK its effect on the Fermi level is uncertain.", "HSE06": 45.0, "r²SCAN": 34.0, "TASK": 37.0, "LAK": 37.0}, {"member": "P", "note": "In HSE06, r²SCAN, TASK and LAK its effect on the Fermi level is uncertain.", "HSE06": 75.0, "r²SCAN": 64.0, "TASK": 73.0, "LAK": 79.0}, {"member": "As", "note": "In HSE06, r²SCAN, TASK and LAK its effect on the Fermi level is uncertain.", "HSE06": 110.0, "r²SCAN": 94.0, "TASK": 110.0, "LAK": 110.0}, {"member": "Se", "note": "In HSE06, r²SCAN, TASK and LAK its effect on the Fermi level is uncertain.", "HSE06": 160.0, "r²SCAN": 150.0, "TASK": 170.0, "LAK": 170.0}, {"member": "Sb", "note": "In r²SCAN its effect on the Fermi level is uncertain. In TASK and LAK it mixes so much with the band that its mass is rough.", "HSE06": 140.0, "r²SCAN": 130.0, "TASK": 150.0, "LAK": 150.0}, {"member": "Te", "note": "In r²SCAN its effect on the Fermi level is uncertain. In HSE06, r²SCAN, TASK and LAK it mixes so much with the band that its mass is rough.", "HSE06": 190.0, "r²SCAN": 180.0, "TASK": 200.0, "LAK": 210.0}, {"member": "Bi", "note": "In HSE06 its carriers are neither clearly free nor clearly bound. In HSE06, r²SCAN, TASK and LAK a band edge isn't well defined. In r²SCAN, TASK and LAK it mixes so much with the band that its mass is rough.", "r²SCAN": 170.0, "TASK": 190.0, "LAK": 190.0}], "agreement": {"margin": 10.0, "all methods": {"on_each_member's_sign": {"agree": 7, "disagree": 0}, "on_each_pair's_order": {"agree": 20, "disagree": 0, "too_close_to_tell": 1}}, "TASK against r²SCAN": {"on_each_member's_sign": {"agree": 7, "disagree": 0}, "on_each_pair's_order": {"agree": 20, "disagree": 0, "too_close_to_tell": 1}, "mean_difference": 15.4, "mean_absolute_difference_as_percent_of_the_mean_size": 13.1, "mean_absolute_difference_in_changes_between_members_as_percent_of_their_mean_size": 10.9}, "LAK against r²SCAN": {"on_each_member's_sign": {"agree": 7, "disagree": 0}, "on_each_pair's_order": {"agree": 20, "disagree": 0, "too_close_to_tell": 1}, "mean_difference": 17.7, "mean_absolute_difference_as_percent_of_the_mean_size": 15.1, "mean_absolute_difference_in_changes_between_members_as_percent_of_their_mean_size": 13.5}, "HSE06 against r²SCAN": {"on_each_member's_sign": {"agree": 6, "disagree": 0}, "on_each_pair's_order": {"agree": 15, "disagree": 0}, "mean_difference": 11.3, "mean_absolute_difference_as_percent_of_the_mean_size": 10.4, "mean_absolute_difference_in_changes_between_members_as_percent_of_their_mean_size": 3.3}}}]}